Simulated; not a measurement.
{"formula": "Y2MgSe4", "space_group": "Fd-3m", "property": "point defect", "of": {"defect": "Mg vacancy"}, "method": {"name": "r²SCAN+rVV10 supercell at one k-point, searched from several starting structures in PBEsol, corrected for its size, and set against HSE06's band edges", "program": "VASP 6.6.1, with our DFT code for the band edges and the permittivity, and pydefect 0.10.1 for the correction", "known_error": "This sort of defect wasn't checked systematically, but donors' levels deeper than 0.1 eV were 0.4 eV from measured ones on average, and anion vacancies' 0.6 eV, and localised holes were up to 0.8 eV too deep; formation energies were 0.5 eV off for Schottky and Frenkel pairs, nearly all in halides, and a like calculation of neutral oxygen vacancies was 0.8 eV off."}, "notes": ["Charges from +4 to −2 were calculated, in a supercell of 56 atoms whose images lie 11.6 Å apart. There, at one mean-value k-point, away from Γ, VASP relaxed 25 defect structures with PBEsol, and then, with r²SCAN+rVV10, the best at each charge that the defect held. A relaxation stops, often at its first step in the second functional, once it is predicted to gain under 4 meV more in the first or 8 meV in the second, and that gain is counted. One that runs out of steps may have up to 50 meV left. The size correction (after Kumagai and Oba) uses a static permittivity of 12.1.", "At a charge of 0 or above, the vacancy's holes can bond the anions around it in many ways. So further starting structures brought those anions together, or moved one towards the empty site. The most promising new structures, if any, were also relaxed in r²SCAN+rVV10, and count where it finds them clearly lower. A still lower one isn't ruled out.", "The remaining notes are on the crystal's structure and ground state.", "The gap in r²SCAN+rVV10 is typically 20 to 30% too narrow, by our tests."], "caution": "Some of these results are doubtful; see the notes after them.", "values": {"host_band_gap_eV": 2.17, "stable_charges": null, "transition_levels": [{"charges": "0/-1", "above_valence_band_eV": null, "below_conduction_band_eV": null}, {"charges": "-1/-2", "above_valence_band_eV": 0.56, "below_conduction_band_eV": 1.6}], "formation_energy_with_fermi_level_at_valence_band_top_eV": {"+2": 1.71, "0": null, "-1": 3.05, "-2": 3.62}, "formation_energy_with_fermi_level_in_mid_gap_eV": 1.45, "growth_for_these_energies": {"favours_the_defect": "most", "chemical_potentials_from_elements_at_0_K_eV": {"Mg": -2.71}, "in_equilibrium_with": ["the phases into which the crystal would decompose, in its place", "solid MgSe from the Materials Project", "solid Y₂Se₃ from the Materials Project", "solid Y₈Se₁₅ (structure by analogy)"]}, "opposite_growth": {"chemical_potentials_from_elements_at_0_K_eV": {"Mg": -0.62}, "in_equilibrium_with": ["the phases into which the crystal would decompose, in its place", "solid MgSe from the Materials Project", "solid Y₂Se₃ from the Materials Project", "solid Y₃Se₄ (structure by analogy)"], "adds_to_formation_energy_eV": 2.09}, "unpaired_electrons": {"-1": 1, "-2": 0}}, "structure": {"origin_choice": 2, "cell": {"a": 11.588}, "sites": [["Y", "16c", 0, 0, 0], ["Mg", "8b", 0.375, 0.375, 0.375], ["Se", "32e", 0.2459, 0.2459, 0.2459]], "relaxed_in": "r²SCAN+rVV10", "starting_structure": "a calculated one from the Materials Project"}, "ground_state": {"method": "r²SCAN+rVV10", "program": "our DFT code", "energy_above_hull_meV_per_atom": 7, "magnetic_order": "none"}, "notes_on_the_results": {"notes": ["Aligned by the mean electrostatic potential, HSE06's valence-band top lies 0.29 eV below r²SCAN+rVV10's, and its conduction-band bottom 0.11 eV above r²SCAN+rVV10's, whose gap is 1.77 eV with the supercell's settings. Unless it is said below, a deep level stays put while those edges move, so its depth changes by that edge's shift.", "The level (0/−1) isn't given: a further hole may well be held like the one before it, but this method can't show how deeply. At the level (−1/−2) the hole is localised on a single Se (one with 3 Y neighbours), though it is at the point of spreading. Its energy is taken from the orbital that it empties, in the distorted cell with that orbital filled, since r²SCAN would spread it out, and moves with the valence-band top from r²SCAN to HSE06. In our tests holes that spread this far over their neighbours came out 0.2 to 0.3 eV too deep in a cell of the usual size.", "At a charge of −2, its 4 nearest Se (at first 2.59 Å away) move about 0.05 Å outwards. At a charge of +2, one Se atom nearby moves 3.4 Å, into the empty site, and then has 3 Se at 2.51 to 2.56 Å. At a charge of −1 the defect has the localised hole. 44% of its orbital is on one Se, with 12% in all on two more Se nearby. The first Se's 3 bonds to Y, of 2.76 Å, lengthen by 0.09 Å.", "These energies put the crystal 7 meV per atom above its competing phases of other formulas, which is within the functional's error, so it is taken as level with them, which narrows the chemical potentials' range or fixes them.", "The following capture's numbers are only for information, and aren't settled, since the carrier is loosely trapped, and in GaN such a one's emission came out 0.8 eV too low. At a charge of −1 the defect can capture an electron from the conduction-band bottom, which frees 1.60 eV. The atoms then move, by 3.7 amu^½ Å in mass-weighted distance, and give 0.48 eV to phonons, so the emission peaks at 1.13 eV. Of that relaxation, 0.15 eV is the correction for the cell's size, mostly for the ions' polarisation beyond it. The motion and its forces are only those within the cell. By the forces that set off that motion, the phonons' mean energy is 22 meV, and so the Huang–Rhys factor is 22. That makes the band 0.24 eV wide at half its height in the cold, and 0.38 eV at 300 K. The two states' parabolas cross 0.66 eV up, which is the classical barrier to capture without light. Any error in HSE06's gap passes into these energies.", "These further numbers aren't settled. By r²SCAN+rVV10's own states, at +4, +3, +2, +1, 0, −1 and −2, without the trapped one, (0/−1) lies 0.29 eV inside the valence band, and (+2/−2) lies 0.48 eV above the valence-band top. A carrier in a wide orbital is counted from its band edge there, and moves with it from r²SCAN to HSE06. The energy of so spread a hole depends on the cell. At its one k-point, the perfect crystal's highest filled level lies 0.10 eV below the valence-band top.", "Whether a charge more positive than 0 is stable isn't known, since that turns on an energy that this method can't give.", "These numbers aren't settled, and are only for information. The charges that came out stable are +2, −1 and −2. With the Fermi level at the valence-band top, the formation energy came out at 1.79 eV at a charge of +3, 2.95 eV at +1 and 2.96 eV or less at 0. A bound isn't a run's energy, but that of the next charge with a weakly bound carrier added. Counted from the valence-band top, the runs put the level (+2/−1) at 0.45 eV.", "With the Fermi level less than 0.36 eV below the conduction-band bottom its energy is below zero, so it would form until it had pushed the Fermi level back.", "At a charge of +2 it has in effect become Se on Mg's site beside a vacancy of Se. No barrier to that change was calculated, so a plain vacancy may persist, with other levels. Only the nearest neighbours are listed, so longer bonds may be left out."]}, "run_times": {"this_property": ["Our DFT code, r²SCAN single point, 2 runs (14 atoms): 11 s (3×3×3 k-mesh) and 12 s (5×5×5 k-mesh) on 4 vCPUs (AMD EPYC).", "Our DFT code, r²SCAN single point with band energies, 3 runs (14 atoms): from 8 s (3×3×3 k-mesh, bands at 2 k-points) to 14 s (3×3×3 k-mesh, bands at 22 k-points) on 4 vCPUs (AMD EPYC), summing to 35 s.", "Our DFT code, HSE06 single point (14 atoms, 3×3×3 k-mesh): 29 s on 16 vCPUs (AMD EPYC).", "Our DFT code, r²SCAN DFPT Γ-point phonons, permittivity and Born charges with their ground state (14 atoms, 4×4×4 k-mesh, further k-points of its own for the field's response): 64 s on 16 vCPUs (AMD EPYC).", "pydefect, finite-size charge corrections, 31 runs: 2 to 5 s each on 4 vCPUs, summing to 72 s.", "Its runs, timed or not, include those on the perfect crystal, and any on an element, but not those behind its hull of competing phases."]}}